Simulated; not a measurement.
{"formula": "ZnWO4", "space_group": "P2/c", "property": "the elastic constants, and the bulk, shear and Young's moduli, in HSE06+D3", "method": {"name": "small strains in HSE06, starting from the crystal as relaxed in HSE06+D3", "program": "dft", "run_in": "HSE06+D3", "as_run": ["The DFT code strained the relaxed crystal in HSE06+D3. Its stresses are corrected for a coarse k-mesh by runs of r²SCAN+rVV10."], "in_general": "The crystal is relaxed in HSE06, with D3 dispersion if its ground state is in HSE06+D3 or has layers, chains or molecules, and strained slightly along each independent direction, in its magnetic order. Each cell's atoms are relaxed on a coarse k-mesh, and r²SCAN's change of stress on a fine one corrects for that, except in magnetic, correlated or nearly gapless insulators. The moduli are Hill's means at 0 K. The DFT code relaxes the crystal and each strained cell's atoms, and gives the stresses. Our own scripts combine them and fit the constants."}, "notes": ["The DFT code strained the relaxed crystal in HSE06+D3. Its stresses are corrected for a coarse k-mesh by runs of r²SCAN+rVV10."], "values": {"bulk_modulus_in_HSE06+D3_in_GPa": 165, "shear_modulus_in_HSE06+D3_in_GPa": 59, "Young's_modulus_in_HSE06+D3_in_GPa": 159}, "structure": {"cell": {"a": 4.659, "b": 5.688, "c": 4.887, "beta": 90.58}, "sites": [["Zn", "2e", 0, 0.1807, 0.25], ["W", "2f", 0.5, 0.6827, 0.25], ["O", "4g", 0.2449, 0.1242, 0.598], ["O", "4g", 0.2839, 0.3951, 0.0633]], "relaxed_in": "HSE06+D3", "starting_structure": "a measured one from the Crystallography Open Database"}, "notes_on_the_results": {"notes": ["Elastic constants in GPa (atoms relaxed under strains of about 1%, x along a and y in the plane of a and b): C₁₁ = 251, C₁₂ = 115, C₁₃ = 128, C₂₂ = 223, C₂₃ = 121, C₃₃ = 308, C₄₄ = 72.4, C₅₅ = 76.9, C₆₆ = 29.2, C₁₅ = 12.9, C₂₅ = 9.8, C₃₅ = 10.2, C₄₆ = −4.5.", "A polycrystal, by Hill's mean: bulk modulus 165 GPa, shear modulus 59.2 GPa, Young's modulus 159 GPa, Poisson's ratio 0.34.", "Held at the hybrid's lattice and not its own, and with its atoms relaxed, r²SCAN+rVV10 gives a bulk modulus of 172 GPa and a shear modulus of 61.1 GPa."]}, "run_times": {"this_calculation": ["r²SCAN+rVV10 relaxation in a fixed cell for the elastic constants, 9 runs (12 atoms, 144 k-points): from 18 s (5 steps) to 2.0 min (7 steps) on 16 vCPUs, summing to 5.8 min.", "HSE06+D3 relaxation in a fixed cell for the elastic constants, 8 runs (12 atoms, 36 k-points): from 42 s (3 steps) to 3.4 min (5 steps) on 16 vCPUs, summing to 14 min.", "r²SCAN+rVV10 single point for the elastic constants, 12 runs (12 atoms): from 4 s (36 k-points) to 28 s (144 k-points) on 4 vCPUs, summing to 1.9 min.", "r²SCAN+rVV10 single point for the elastic constants, 4 runs (12 atoms, 144 k-points): 4 to 23 s each on 16 vCPUs, summing to 42 s.", "Together these used 5.6 vCPU-hours."]}}